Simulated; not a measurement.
{"formula": "K3Ac(BO3)2", "space_group": "P-3m1", "property": "relaxed structure and formation energy", "method": {"name": "r²SCAN", "program": "dft", "known_error": "On oxides and halides in our tests, it missed measured formation enthalpies by 0.07 eV per atom and volumes by 1% on average."}, "notes": ["A learned potential took the relaxation's first steps, and DFT finished it. No distortion of lower symmetry was looked for, except any that an order of spins or orbitals brings, so the crystal may be unstable against one.", "The values with spin–orbit coupling rest on a further run, with no atom moved. All the others leave it out.", "The hull is built from a list of measured and predicted phases of these elements, in the same method. Most of those were relaxed by a learned potential and then loosely by DFT, which in a few left the potential's cell as it was.", "A label such as K1 counts that element's sites, in the structure's order.", "The formation energy is relative to bcc K, fcc Ac, α-rhombohedral B and O₂ molecules.", "Actinium has no stable isotope, so this crystal is radioactive.", "The gap in r²SCAN is typically 20 to 30% too narrow, by our tests."], "structure": {"cell": {"a": 5.698, "c": 7.009}, "sites": [["K", "1a", 0, 0, 0], ["K", "2d", "1/3", "2/3", 0.2043], ["Ac", "1b", 0, 0, 0.5], ["B", "2d", "1/3", "2/3", 0.7285], ["O", "6i", 0.1932, 0.8068, 0.7299]], "relaxed_in": "r²SCAN", "before_relaxation": {"source": "a calculated one from the Alexandria database", "space_group": "P-3m1", "cell": {"a": 5.748, "c": 7.138}, "sites": [["K", "1a", 0, 0, 0], ["K", "2d", "1/3", "2/3", 0.2182], ["Ac", "1b", 0, 0, 0.5], ["B", "2d", "1/3", "2/3", 0.7241], ["O", "6i", 0.1931, 0.8069, 0.7245]]}}, "values": {"formation_energy_eV_per_atom": -2.633, "energy_above_hull_meV_per_atom": 0, "cohesive_energy_eV_per_atom": 5.59, "band_gap_eV": 3.33, "gap_is_direct": true, "least_direct_gap_eV": 3.33, "density_g_per_cm3": 3.89, "volume_Å3_per_atom": 16.42, "magnetic_order": "none", "formation_energy_with_spin_orbit_eV_per_atom": -2.633, "band_gap_with_spin_orbit_eV": 3.34, "least_direct_gap_with_spin_orbit_eV": 3.34, "dimensions_of_bonding": 3, "is_polar": false, "nearest_neighbours_Å": {"B–O": 1.38, "Ac–O": 2.5, "K–O": 2.69}, "neighbours": {"K1": "6 O at 2.69 Å [KO₆ octahedron, angles 76 to 104°]", "K2": "6 O at 2.90 Å", "Ac": "6 O at 2.50 Å [AcO₆ octahedron, angles 83 to 97°]", "B": "3 O at 1.38 Å", "O": "1 B at 1.38 Å, 1 Ac at 2.50 Å and 3 K (1 at 2.69 and 2 at 2.90 Å)"}, "shortest_distances_of_other_pairs_Å": {"K–Ac": 3.5, "K–K": 3.59}, "lowest_mixture_of_other_formulas": [{"formula": "K3BO3", "space_group": "P2_1/c", "share_of_atoms": 0.583, "formation_energy_eV_per_atom": -2.101, "structure_is_by_analogy": true}, {"formula": "AcBO3", "space_group": "Pnma", "share_of_atoms": 0.417, "formation_energy_eV_per_atom": -3.366, "structure_is_by_analogy": true}], "energy_above_that_mixture_meV_per_atom": -5}, "notes_on_the_results": {"notes": ["Through its 6 O, Ac shares corners with 6 B. Through its 3 O, B shares corners with 3 Ac. That count leaves out K.", "Another structure of this formula, one built by analogy with a form of K₃YB₂O₆, in space group Pnnm, lies 3 meV per atom below the crystal, which counts as a tie, and its volume is about 2% larger.", "No moments survive from a start with parallel spins.", "The band gap is direct, at Γ."]}, "run_times": {"relaxation_and_ground_state": ["The learned potential PET-MAD, first guess at the structure, which DFT may not use (12 atoms): 11 s on 4 vCPUs (AMD EPYC).", "r²SCAN single point, 3 runs (12 atoms): from 5 s (36 k-points) to 20 s (4×4×4 k-mesh, spin-polarised) on 4 vCPUs (AMD EPYC), summing to 37 s.", "r²SCAN relaxation (12 atoms, 4×4×4 k-mesh, 7 steps): 50 s on 4 vCPUs (Intel Xeon).", "r²SCAN single point with band energies, 2 runs (12 atoms, 4×4×4 k-mesh): 7 s (bands at 7 k-points) and 11 s (bands at 38 k-points) on 4 vCPUs (AMD EPYC).", "r²SCAN+SOC single point with band energies (12 atoms, 36 k-points, bands at 7 k-points): 30 s on 4 vCPUs (AMD EPYC).", "Together these used 9.7 vCPU-minutes."]}}